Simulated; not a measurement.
{"formula": "BaIn4Ge2", "space_group": "P4_2/mnm", "property": "electric field gradients and quadrupole couplings", "method": {"name": "r²SCAN", "program": "dft", "known_error": "In our tests on 74 crystals, 83 quadrupole couplings of various elements lay typically 10% from the measured ones, and within 25% four times in five, though small ones can be far off."}, "notes": ["The gradients are for atoms at rest. Vzz is the tensor's principal value of largest size. A coupling is the size of eQVzz/h, for the isotope's tabulated quadrupole moment Q (Stone, IAEA, INDC(NDS)-0833, 2021).", "Spin–orbit coupling is left out, which can move the gradients at and beside In. In our tests it moved some heavy elements' by next to nothing, and Bi's in Bi₂Se₃ by over half."], "caution": "Some of these results are doubtful; see the notes after them.", "values": {"sites": {"Ba": {"Vzz_1e21_V_per_m2": -2.57, "asymmetry": 0.14, "isotope": "137Ba", "quadrupole_coupling_size_MHz": 14.7, "highest_NQR_line_MHz": 7.36}, "In": {"Vzz_1e21_V_per_m2": -4.18, "asymmetry": 0.14, "Vzz_axis": "at right angles to c", "isotope": "115In", "quadrupole_coupling_size_MHz": 78.1, "highest_NQR_line_MHz": 13.0}, "Ge": {"Vzz_1e21_V_per_m2": -8.6, "asymmetry": 0.02, "isotope": "73Ge", "quadrupole_coupling_size_MHz": 40.7, "highest_NQR_line_MHz": 6.79}}}, "structure": {"cell": {"a": 8.918, "c": 4.762}, "sites": [["Ba", "2a", 0, 0, 0], ["In", "8i", 0.1626, 0.5813, 0], ["Ge", "4f", 0.2833, 0.2833, 0]], "relaxed_in": "r²SCAN", "starting_structure": "a calculated one from the Alexandria database"}, "ground_state": {"method": "r²SCAN", "program": "dft", "energy_above_hull_meV_per_atom": 138, "magnetic_order": "none"}, "notes_on_the_results": {"notes": ["At In, a coarser mesh of k-points changes the gradient by 5%.", "Among the atoms of In, Vzz lies along 4 different directions.", "By Löwdin's projections, In's p orbital along the axis of Vzz holds 0.61 electrons, and the two across it 0.57 each on average. These counts move charge from anions to cations, so they compare only between sites with like neighbours, and to about 0.03 electron. In our tests an imbalance of under 0.2 electron followed the gradient poorly.", "At Ba and Ge, a coarser mesh of k-points may change the gradient by up to a quarter, or by 0.04 × 10²¹ V/m² where it is small."]}, "run_times": {"this_property": ["r²SCAN single point with electric field gradients (14 atoms, 504 k-points): 24 s on 16 vCPUs (Intel Xeon).", "r²SCAN single point with electric field gradients (14 atoms, 224 k-points): 32 s on 4 vCPUs (Intel Xeon).", "r²SCAN single point (14 atoms, 224 k-points): 79 s on 4 vCPUs (Intel Xeon).", "Together these used 14 vCPU-minutes."]}}